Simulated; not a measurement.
{"material": "amorphous Si₇₅La₂₅ oxide", "nominal_atomic_percent": {"La": 8.7, "O": 65.22, "Si": 26.09}, "how_its_cells_were_made": "The learned potential PET-MAD-S 1.6 cooled 6 melts of about 100 atoms (starting temperature 3300 to 4200 K) at 73 to 93 K/ps, with its pressure corrected to DFT's, to 45% of their starting temperature, and then to 300 K in a few ps. VASP, in r²SCAN+rVV10 without spin, then relaxed each glass's atoms and volume at 0 K. Springs kept the hot anions from pairing. So fast a quench leaves more disorder than a real glass has, and the composition may really crystallise or unmix.", "cells": 6, "density": {"method": "The volume that VASP's r²SCAN+rVV10 gave after the learned potential's quench.", "known_error": "It was 4% from the measured density (root mean square) in 45 oxide glasses and dense films.", "g_per_cm3": 3.47}, "thermal_conductivity": {"method": "Calculated by the harmonic theory of Allen and Feldman, in r²SCAN+rVV10 without spin, by our plane-wave PAW DFT code. That relaxed each cell's atoms again at its volume, to 0.003 eV/Å, and found its force constants by perturbation theory, at 500 eV and Γ. They were interpolated to 4×4×4 wavevectors, with the long-ranged forces of the Born charges. A mode's diffusivity sums its couplings to the others by the heat flux, and we gave that sum's delta function a Gaussian's standard deviation of 1.3 to 1.4 meV, which is four spacings of the lower half of the modes. The modes have Bose–Einstein statistics, and the structure is frozen at every temperature. Anharmonicity, the long free paths of sound waves, any electrons' heat and a film's interfaces are left out.", "known_error": "It usually reads low, and it failed its check on films. For about 55 bulk oxide glasses at room temperature, it gave a median 0.8 of the measured value, and 0.65 to 1.1 for eight in ten. About a quarter of those were measured as diffusivities, which we multiplied by our own heat capacities. For 19 oxide and nitride films the median was 0.8 too, but that range was 0.5 to 1.6, and it predicted the changes between one laboratory's films no better than assuming none. In–Zn and In–Ga–Zn oxides read 0.45 to 0.75, and no oxide of Hf or Zr could be checked. Other temperatures are nearly unchecked, and the cold values can be much lower still, as Si₃N₄'s was at 100 K.", "numerical_tests": "In tests on three to fourteen oxide cells each, other k-points, a higher cutoff or HSE06 moved the value at 300 K by under 2%. Twice the atoms moved Al₂O₃'s by 2%, and SiO₂'s by −1 ± 8%. VASP's force constants, with our own sum, agreed within 3% in two cells.", "cautions": ["Some of these results are doubtful; see the notes after them."], "at_300_k_w_per_m_k": 0.689, "its_standard_error_over_the_cells": 0.01, "by_cell_at_300_k_w_per_m_k": {"1": 0.697, "2": 0.706, "3": 0.727, "4": 0.71, "5": 0.657, "6": 0.637}, "thermal_diffusivity_at_300_k_mm2_per_s": 0.369, "by_temperature_w_per_m_k": {"100 K": 0.37, "150 K": 0.493, "200 K": 0.579, "250 K": 0.641, "300 K": 0.689, "400 K": 0.756, "500 K": 0.798, "600 K": 0.826}, "notes_on_the_results": {"cautions": ["In cells 5 and 6, some interpolated modes away from Γ are imaginary, and are left out."]}}, "minimum_thermal_conductivity": {"method": "Cahill and Pohl's formula, for comparison, with the speeds of sound from Voigt's averages of VASP's r²SCAN+rVV10 elastic constants. For those a learned potential proposed how the ions follow a strain.", "known_error": "For about 75 oxides and nitrides, the value at 300 K was a median 1.0 times the measured one, and 0.7 to 1.6 for eight in ten. Such cells' Young's moduli average about a fifth under the measured ones, so the speeds are probably a tenth low.", "longitudinal_and_transverse_speeds_km_per_s": [4.88, 2.76], "at_300_k_w_per_m_k": 0.89, "at_high_temperature_w_per_m_k": 0.98}, "thermodynamics": {"method": "Our harmonic sums over the same r²SCAN+rVV10 modes of our DFT code, at constant volume.", "known_error": "They weren't checked against measurements. They leave out anharmonicity, expansion, the glass transition and the configurational entropy.", "heat_capacity_j_per_g_k": {"100 K": 0.22, "150 K": 0.326, "200 K": 0.411, "250 K": 0.481, "300 K": 0.538, "400 K": 0.623, "500 K": 0.681, "600 K": 0.719}, "vibrational_entropy_at_300_k_j_per_k_and_mole_of_atoms": 16.9, "zero_point_energy_mev_per_atom": 92.6}, "vibrations": {"method": "Our sums over the same harmonic r²SCAN+rVV10 modes and Allen–Feldman diffusivities of our DFT code, with the cells pooled. A participation ratio is 1 where all atoms share a mode's energy equally.", "known_error": "They weren't checked against measurements. In four cells of various glasses, VASP's wavenumbers agreed within about 5 cm⁻¹ (root mean square). So small a cell describes the lowest band poorly, and overstates a localised mode's participation ratio.", "columns": ["per cent of the modes", "their mean diffusivity in mm²/s", "per cent of the conductivity at 300 K", "their mean participation ratio at Γ", "per cent of the infrared intensity at Γ, by the Born charges of every cell"], "by_wavenumber_per_cm": {"0 to 100": [8.8, 0.667, 24.6, 0.24, 0.7], "100 to 200": [14.8, 0.452, 27.0, 0.38, 3.3], "200 to 300": [12.9, 0.336, 16.2, 0.43, 4.2], "300 to 400": [12.1, 0.319, 12.9, 0.43, 5.6], "400 to 500": [12.0, 0.301, 10.5, 0.44, 10.5], "500 to 600": [5.8, 0.177, 2.6, 0.33, 3.4], "600 to 700": [4.1, 0.167, 1.4, 0.28, 2.9], "700 to 800": [5.5, 0.19, 1.6, 0.26, 4.2], "800 to 900": [3.8, 0.088, 0.4, 0.14, 7.1], "900 to 1000": [6.9, 0.128, 0.8, 0.14, 23.6], "1000 to 1100": [8.4, 0.216, 1.3, 0.22, 23.6], "1100 to 1200": [4.3, 0.265, 0.6, 0.13, 9.4], "1200 to 1300": [0.6, 0.13, 0.0, 0.04, 1.4]}}, "dielectric_response": {"method": "Perturbation theory in r²SCAN+rVV10 by our DFT code, on a shifted 2×2×2 mesh, with the ions' part from the harmonic modes at Γ. One soft mode can dominate that part in a cell, so these are medians over every cell.", "known_error": "These weren't themselves checked against measurements. In 356 oxide cells both constants were a median 2% above those of a method in VASP, whose static constant erred by about 25% against measured oxides. That one was 1.6 to 1.8 times too high for five of nine films with much La or Zr, and only 0.4 to 0.6 of the four highest measured constants, those of Nb₂O₅, SrTa₂O₆, LaLuO₃ and a bismuth borate.", "electronic_dielectric_constant": 2.69, "static_dielectric_constant": 8.2, "mean_born_charges_e": {"La": 3.87, "O": -1.82, "Si": 3.27}}, "run_times": ["r²SCAN+rVV10 relaxation, perturbation theory with a field and Allen–Feldman sums in our DFT code, 6 runs (98 to 103 atoms): 352 to 667 s each on 16 vCPUs (AMD EPYC)."]}